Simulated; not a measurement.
{"formula": "YCo(CN)6", "space_group": "P6_3/mmc", "property": "refractive index and optical absorption", "method": {"name": "r²SCAN by independent particles, moved to HSE06's gap, without excitons, local fields, phonons or spin–orbit coupling", "program": "dft"}, "notes": ["The onsets share the error of HSE06's gap. In our tests on eight compounds of Cr, Fe, Co or Ni without moments, HSE06's gap was always wider than the measured one, by 0.5 to 2.3 eV, about as much as it lay above plain r²SCAN's.", "The remaining notes are on the crystal's structure and ground state.", "The gap in r²SCAN is typically 20 to 30% too narrow, by our tests.", "r²SCAN puts the magnetic metals Cr, Fe and Co too low in energy beside many of their compounds, so this crystal's energy above the hull may be too high."], "caution": "Some of these results are doubtful; see the notes after them.", "values": {"refractive_index_at_long_wavelengths": 1.56, "electronic_permittivity": 2.43, "refractive_index_at_589_nm": 1.58, "refractive_index_at_589_nm_by_polarisation": {"across c": 1.57, "along c": 1.6}, "birefringence_at_long_wavelengths": 0.024, "birefringence_at_589_nm": 0.026, "abbe_number": 38, "onset_of_direct_absorption_at_1_per_μm_eV": 6.39, "onset_above_band_gap_eV": 0.3, "onset_of_direct_absorption_at_10_per_μm_eV": 6.54, "direct_absorption_at_589_nm_per_μm": 0, "efficiency_of_an_ideal_solar_cell_0.5_μm_thick_by_direct_absorption_percent": 0.0}, "structure": {"cell": {"a": 7.413, "c": 13.001}, "sites": [["Y", "2c", "1/3", "2/3", 0.25], ["Co", "2a", 0, 0, 0], ["C", "12k", 0.1183, 0.2366, 0.0833], ["N", "12k", 0.191, 0.382, 0.136]], "relaxed_in": "r²SCAN", "starting_structure": "a calculated one from the Materials Cloud three-dimensional crystals database, as copied in the data set Massive Atomic Diversity"}, "ground_state": {"method": "r²SCAN", "program": "dft", "energy_above_hull_meV_per_atom": 235, "magnetic_order": "none"}, "notes_on_the_results": {"notes": ["The shift to HSE06's gap, of 1.39 eV, is probably set by d or f levels. It would then be false for the other transitions, and this spectrum far from the real one.", "Every transition is moved up by 1.39 eV, which makes the least direct gap 6.25 eV, as in HSE06. The band gap in HSE06 is 6.09 eV, and without phonons nothing is absorbed between the two.", "The transition across r²SCAN's least direct gap, at Γ, is forbidden or nearly so: its Kane energy 2|p|²/m is under 0.01 eV. The first transition at that point whose mean Kane energy is 1 eV or more lies 0.36 eV higher.", "The polarisations' onsets lie close together: their spread, from where one reaches 1 per μm to where all do, is 0.02 eV.", "Up to 13 eV, the mean ε₂, smoothed, has peaks of 3.6 at 7.3 eV, 3.6 at 8.2 eV, 5.8 at 9.2 eV and 1.7 at 11.6 eV.", "If this gap lies between the filled and the empty d levels of Co, HSE06 may overstate it, since in pyrite it sets such levels over 1 eV farther apart than GW does (Zhang and Jiang, 2021, Front. Chem. 9, 747972). The onsets would then be too high, and the index too low."], "on_the_method": {"known_error": "In our test on pyrite, in which so large a shift was set by d levels, this method put the edge of absorption over 1 eV too high."}}, "run_times": {"this_property": ["HSE06 single point with band energies (28 atoms, 18 k-points, bands at 2 k-points): 30 s on 16 vCPUs (AMD EPYC).", "r²SCAN single point with independent-particle optics, 2 runs (28 atoms, 48 k-points): 30 s (1 k-point for the optics, 87 empty bands) and 9.6 min (136 empty bands) on 4 vCPUs (AMD EPYC).", "Together these used 48 vCPU-minutes."]}}